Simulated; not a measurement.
{"formula": "K2Sn2S5", "space_group": "C2/c", "property": "relaxed structure and ground state", "method": {"name": "r²SCAN+D4", "program": "dft", "in_general": "The crystal is relaxed with density functional theory in a plane-wave PAW code, using r²SCAN+D4, with spin. That is r²SCAN, a meta-GGA functional, with the D4 correction for dispersion forces. DFT starts from a learned potential's guess (PET-MAD or PET-OMat) where that lies near the starting structure, and from the starting structure too where the guess goes far. A few collinear magnetic orders are tried wherever a moment survives, and the relaxation keeps the starting symmetry unless such an order lowers it. All this is at 0 K, for perfectly ordered crystals, without zero-point energy, spin–orbit coupling or a Hubbard U. D4 adds an attraction between pairs of atoms, whose strength goes by their elements, their numbers of neighbours and their estimated charges, and a term for triples. For many elements the pairs' strength can change abruptly with the number of neighbours, which put steps of up to 40 meV per atom in the energies of their measured crystals as we scaled the cells. Such steps turned up with Be, Na, Mg, K, Ca, Cr, Mn, Fe, Co, Ni, Rb, Sr, Tc, Ru, Pd, In, Sn, Cs, Ba, Eu, Re, Os, Tl and Pb, though seldom with some of them. Smaller ones, of up to about 7 meV per atom, also turned up with some of the other elements, most often Mo and W."}, "notes": ["The dispersion term of r²SCAN+D4 can change abruptly with an atom's number of neighbours. As we scaled measured crystals' cells, this put steps of up to 12 meV per atom in the energies of some with K, and of up to 7 meV per atom in the energies of some with Sn. We didn't check this crystal or its elements' references for such a step. One could make its cell and energy wrong."], "structure": {"cell": {"a": 11.075, "b": 7.744, "c": 11.639, "beta": 108.22}, "sites": [["K", "8f", 0.2207, 0.1655, 0.3174], ["Sn", "8f", 0.0935, 0.3424, 0.9418], ["S", "4e", 0, 0.8213, 0.25], ["S", "8f", 0.0193, 0.3677, 0.1184], ["S", "8f", 0.1967, 0.0488, 0.0391]], "relaxed_in": "r²SCAN+D4", "starting_structure": "a calculated one from the Materials Project", "before_relaxation": {"space_group": "C2/c", "cell": {"a": 11.124, "b": 7.84, "c": 11.684, "beta": 108.38}, "sites": [["K", "8f", 0.2193, 0.165, 0.3168], ["Sn", "8f", 0.0939, 0.3439, 0.9422], ["S", "4e", 0, 0.8164, 0.25], ["S", "8f", 0.0191, 0.3687, 0.1175], ["S", "8f", 0.1964, 0.0512, 0.0379]]}}, "values": {"volume_Å3_per_atom": 26.34, "density_g_per_cm3": 3.33, "formation_energy_eV_per_atom": -0.92, "band_gap_eV": 1.89, "least_direct_gap_eV": 2.14, "magnetic_order": "none"}, "notes_on_the_results": {"notes": ["Relaxed K₂Sn₂S₅: space group C2/c, 18 atoms in the primitive cell, 26.34 Å³ per atom, 3.33 g/cm³", "Neighbours: K has 8 S at 3.09 to 3.63 Å [1 more S at 4.00 Å]. Sn has 5 S at 2.42 to 2.64 Å [SnS₅ trigonal bipyramid]. S1 has 2 Sn at 2.49 Å (119° apart) and 4 K (2 at 3.54 and 2 at 3.63 Å). S2 has 2 Sn at 2.45 and 2.56 Å (96° apart) and 3 K (1 at 3.09, 1 at 3.36 and 1 at 3.58 Å). S3 has 2 Sn at 2.42 and 2.64 Å (91° apart) and 3 K (1 at 3.15, 1 at 3.29 and 1 at 3.39 Å). The shortest Sn–Sn distance is 3.60 Å and K–Sn 3.84 Å.", "Formation energy: −0.920 eV per atom, from bcc K (space group Im-3m), grey Sn (space group Fd-3m) and orthorhombic S₈ (space group Fddd).", "Magnetism: no moments survive from a start with parallel spins.", "Band gap (r²SCAN+D4): 1.89 eV, indirect, from the zone-boundary point k = (1, 0, 0) to Γ. The least direct gap is 2.14 eV, at Γ. Here k is in the reciprocal axes of the conventional cell."]}, "run_times": {"this_calculation": ["r²SCAN+D4 single point (18 atoms, 24 k-points, spin-polarised): 17 s on 4 vCPUs (AMD EPYC).", "r²SCAN+D4 single point (18 atoms, 96 k-points): 8 s on 16 vCPUs (AMD EPYC).", "r²SCAN+D4 relaxation (18 atoms, 24 k-points, 6 steps): 30 s on 16 vCPUs (Intel Xeon).", "r²SCAN+D4 single point with band energies (18 atoms, 24 k-points, bands at 51 k-points): 9 s on 16 vCPUs (Intel Xeon).", "r²SCAN+D4 single point with band energies (18 atoms, 24 k-points, bands at 10 k-points): 11 s on 4 vCPUs (AMD EPYC).", "Together these used 14 vCPU-minutes."]}}